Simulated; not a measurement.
{"formula": "CoAl", "space_group": "Pm-3m", "property": "the elastic constants, and the bulk, shear and Young's moduli", "method": {"name": "small strains, starting from the crystal as relaxed in rVV10", "program": "VASP 6.6.1", "run_in": "rVV10", "as_run": ["VASP strained the relaxed crystal, in rVV10."], "in_general": "The cell is strained slightly along each independent direction, its atoms are relaxed, and the elastic constants are read from the stresses, in the ground state's own method and magnetic order. The moduli are Hill's means for a dense polycrystal at 0 K. They say how a perfect crystal gives at first, and nothing of when it yields or breaks. Our DFT code, VASP or ABINIT gives the forces and stresses, and our own scripts fit the constants to them. Outside our DFT code they also relax the atoms, and they correct VASP's stress for its cutoff."}, "notes": ["VASP strained the relaxed crystal, in rVV10."], "structure": {"cell": {"a": 2.86}, "sites": [["Co", "1a", 0, 0, 0], ["Al", "1b", 0.5, 0.5, 0.5]], "relaxed_in": "rVV10", "starting_structure": "a calculated one from the Open Quantum Materials Database"}, "values": {"bulk_modulus_in_GPa": 181, "shear_modulus_in_GPa": 118, "Young's_modulus_in_GPa": 291}, "notes_on_the_results": {"notes": ["Elastic constants in GPa (atoms relaxed under strains of about 2%): C₁₁ = 301, C₁₂ = 121, C₄₄ = 142.", "A polycrystal, by Hill's mean: bulk modulus 181 GPa, shear modulus 118 GPa, Young's modulus 291 GPa, Poisson's ratio 0.23."]}, "run_times": {"this_calculation": ["The learned potential PET-OMat, finite-difference Hessian to precondition DFT's relaxation, 2 runs (2 atoms): 1 s each on 4 vCPUs (AMD EPYC).", "VASP, rVV10 relaxation in a fixed cell for the elastic constants, 2 runs (2 atoms, 28×28×28 k-mesh, 1 step): 1.9 to 2.4 min each on 16 vCPUs.", "Together these used 68 vCPU-minutes."]}}